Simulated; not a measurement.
{"formula": "NiCuGa4", "space_group": "I4/mcm", "property": "electric field gradients and quadrupole couplings", "method": {"name": "r²SCAN", "program": "our DFT code", "known_error": "In our tests on 74 crystals, 83 quadrupole couplings of various elements lay typically 10% from the measured ones, and within 25% four times in five, though small ones can be far off."}, "notes": ["The gradients are for atoms at rest. Vzz is the tensor's principal value of largest size. A coupling is the size of eQVzz/h, for the isotope's tabulated quadrupole moment Q (Stone, IAEA, INDC(NDS)-0833, 2021).", "The gradient at Ni is less sure than the known error says. In our repeats of gradients over 0.3 × 10²¹ V/m² that passed our other checks, our DFT code's and VASP's sizes differed by over a quarter at 17 of 48 sites of Ni and 12 of 44 of Ir, against 4% of all others."], "caution": "Some of these results are doubtful; see the notes after them.", "values": {"sites": {"Ni": {"Vzz_1e21_V_per_m2": -1.36, "asymmetry": 0.0, "isotope": "61Ni", "quadrupole_coupling_size_MHz": 5.32, "highest_NQR_line_MHz": 2.66}, "Cu": {"Vzz_1e21_V_per_m2": -4.58, "asymmetry": 0.0, "Vzz_axis": "along c (towards a neighbouring Ni)", "isotope": "63Cu", "quadrupole_coupling_size_MHz": 24.4, "highest_NQR_line_MHz": 12.2}, "Ga": {"Vzz_1e21_V_per_m2": -4.73, "asymmetry": 0.97, "isotope": "69Ga", "quadrupole_coupling_size_MHz": 19.6, "highest_NQR_line_MHz": 11.2}}}, "structure": {"cell": {"a": 5.951, "c": 9.878}, "sites": [["Ni", "4a", 0, 0, 0.25], ["Cu", "4c", 0, 0, 0], ["Ga", "16l", 0.1596, 0.6596, 0.136]], "relaxed_in": "r²SCAN", "starting_structure": "a calculated one from the Alexandria database"}, "ground_state": {"method": "r²SCAN", "program": "our DFT code", "energy_above_hull_meV_per_atom": 72, "magnetic_order": "none"}, "notes_on_the_results": {"notes": ["By Löwdin's projections, Cu's d orbitals hold 9.69 electrons, and dxy + dx²−y² − (dxz + dyz)/2 − dz² is 0.00, with z along the axis of Vzz. These counts move charge from anions to cations, so they compare only between sites with like neighbours, and to about 0.03 electron. A positive imbalance makes Vzz more positive, but uneven p orbitals, which aren't counted, often outweigh it.", "At Ni and Ga, a coarser mesh of k-points may change the gradient by up to a quarter, or by 0.04 × 10²¹ V/m² where it is small.", "Where the asymmetry is near 1, Vzz's sign and axis say little."]}, "run_times": {"this_property": ["Our DFT code, r²SCAN single point with electric field gradients (12 atoms, 1,152 k-points): 14 s on 16 vCPUs (AMD EPYC).", "Our DFT code, r²SCAN single point with electric field gradients (12 atoms, 600 k-points): 26 s on 4 vCPUs (AMD EPYC).", "Our DFT code, r²SCAN single point (12 atoms, 600 k-points): 34 s on 4 vCPUs (AMD EPYC).", "Together these used 7.7 vCPU-minutes."]}}